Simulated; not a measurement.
{"formula": "C8H6O4", "space_group": "P-1", "property": "electric field gradients and quadrupole couplings", "method": {"name": "r²SCAN+rVV10", "program": "dft", "known_error": "In our tests on 74 crystals, 83 quadrupole couplings of various elements lay typically 10% from the measured ones, and within 25% four times in five, though small ones can be far off."}, "notes": ["The gradients are for atoms at rest. Vzz is the tensor's principal value of largest size. A coupling is the size of eQVzz/h, for the isotope's tabulated quadrupole moment Q (Stone, IAEA, INDC(NDS)-0833, 2021). A site's number counts its element's sites in the structure's order.", "Our tests had no ²H. Where water or a CH₃, NH₃ or NH₄ group turns, a measured coupling is an average, and can be far smaller.", "The remaining notes are on the crystal's structure and ground state.", "In a crystal of molecules, the gap in r²SCAN+rVV10 was typically 35 to 45% narrower than by G₀W₀ in our tests."], "caution": "Some of these results are doubtful; see the notes after them.", "structure": {"cell": {"a": 6.627, "b": 7.06, "c": 7.977, "alpha": 91.37, "beta": 104.56, "gamma": 113.79}, "sites": [["C", "2i", 0.0639, 0.2785, 0.0817], ["C", "2i", 0.1738, 0.3831, 0.3697], ["C", "2i", 0.1811, 0.1907, 0.3441], ["C", "2i", 0.2427, 0.4936, 0.534], ["C", "2i", 0.2573, 0.0992, 0.4802], ["C", "2i", 0.3212, 0.4037, 0.6745], ["C", "2i", 0.3287, 0.2103, 0.6495], ["C", "2i", 0.4098, 0.1238, 0.8033], ["H", "2i", 0.1096, 0.783, 1.0071], ["H", "2i", 0.1954, 0.3468, 0.014], ["H", "2i", 0.2391, 0.6438, 0.554], ["H", "2i", 0.261, 0.9489, 0.4592], ["H", "2i", 0.3795, 0.4854, 0.8062], ["H", "2i", 0.4522, 0.8827, 0.8828], ["O", "2i", 0.0896, 0.436, 0.2141], ["O", "2i", 0.0986, 0.1147, 0.1703], ["O", "2i", 0.3987, 0.9355, 0.7701], ["O", "2i", 0.4835, 0.2196, 0.954]], "relaxed_in": "r²SCAN+rVV10", "starting_structure": "a measured one from the Crystallography Open Database"}, "values": {"sites": {"C1": {"Vzz_1e21_V_per_m2": -4.93, "asymmetry": 0.98}, "C2": {"Vzz_1e21_V_per_m2": -3.67, "asymmetry": 0.27}, "C3": {"Vzz_1e21_V_per_m2": -3.33, "asymmetry": 0.58}, "C4": {"Vzz_1e21_V_per_m2": 2.08, "asymmetry": 0.38}, "C5": {"Vzz_1e21_V_per_m2": 1.98, "asymmetry": 0.15}, "C6": {"Vzz_1e21_V_per_m2": 3.0, "asymmetry": 0.1}, "C7": {"Vzz_1e21_V_per_m2": -1.28, "asymmetry": 0.98}, "C8": {"Vzz_1e21_V_per_m2": 3.62, "asymmetry": 0.93}, "H1": {"Vzz_1e21_V_per_m2": 2.68, "asymmetry": 0.04, "isotope": "2H", "quadrupole_coupling_size_MHz": 0.185, "highest_NQR_line_MHz": 0.141}, "H2": {"Vzz_1e21_V_per_m2": 2.58, "asymmetry": 0.04, "isotope": "2H", "quadrupole_coupling_size_MHz": 0.178, "highest_NQR_line_MHz": 0.135}, "H3": {"Vzz_1e21_V_per_m2": 2.91, "asymmetry": 0.06, "isotope": "2H", "quadrupole_coupling_size_MHz": 0.201, "highest_NQR_line_MHz": 0.154}, "H4": {"Vzz_1e21_V_per_m2": 2.94, "asymmetry": 0.06, "isotope": "2H", "quadrupole_coupling_size_MHz": 0.203, "highest_NQR_line_MHz": 0.156}, "H5": {"Vzz_1e21_V_per_m2": 2.82, "asymmetry": 0.05, "isotope": "2H", "quadrupole_coupling_size_MHz": 0.195, "highest_NQR_line_MHz": 0.149}, "H6": {"Vzz_1e21_V_per_m2": 2.14, "asymmetry": 0.18, "isotope": "2H", "quadrupole_coupling_size_MHz": 0.148, "highest_NQR_line_MHz": 0.118}, "O1": {"Vzz_1e21_V_per_m2": 16.5, "asymmetry": 0.88, "Vzz_axis": "at 38° to its shortest bond (to C)", "isotope": "17O", "quadrupole_coupling_size_MHz": 10.2, "highest_NQR_line_MHz": 2.76}, "O2": {"Vzz_1e21_V_per_m2": 17.0, "asymmetry": 0.93, "Vzz_axis": "at 39° to its shortest bond (to C)", "isotope": "17O", "quadrupole_coupling_size_MHz": 10.5, "highest_NQR_line_MHz": 2.82}, "O3": {"Vzz_1e21_V_per_m2": 12.5, "asymmetry": 0.15, "Vzz_axis": "at 46° to the line to its nearest atom, an H", "isotope": "17O", "quadrupole_coupling_size_MHz": 7.75, "highest_NQR_line_MHz": 2.32}, "O4": {"Vzz_1e21_V_per_m2": -12.3, "asymmetry": 0.56, "Vzz_axis": "at 86° to its shortest bond (to C)", "isotope": "17O", "quadrupole_coupling_size_MHz": 7.63, "highest_NQR_line_MHz": 2.17}}}, "ground_state": {"method": "r²SCAN+rVV10", "program": "dft", "energy_above_hull_meV_per_atom": 240, "magnetic_order": "none"}, "notes_on_the_results": {"notes": ["By Löwdin's projections, O1's p orbital along the axis of Vzz holds 1.26 electrons, and the two across it 1.72 each on average; O2's p orbital along the axis of Vzz holds 1.25 electrons, and the two across it 1.72 each on average; O3's p orbital along the axis of Vzz holds 1.37 electrons, and the two across it 1.74 each on average. These counts move charge from anions to cations, so they compare only between sites with like neighbours, and to about 0.03 electron. In our tests such counts followed large changes of a gradient, but not always those of about 10%.", "Where the asymmetry is near 1, Vzz's sign and axis say little.", "The remaining notes are on the crystal's structure and ground state.", "Its volume ends 8% smaller and its cell's a ends 6% shorter than in the measured structure from which it began. The calculation leaves out thermal and zero-point expansion."]}, "run_times": {"this_property": ["r²SCAN+rVV10 single point with electric field gradients (36 atoms, 120 k-points): 8 s on 16 vCPUs (AMD EPYC).", "r²SCAN+rVV10 single point (36 atoms, 120 k-points): 44 s on 16 vCPUs (Intel Xeon).", "Together these used 14 vCPU-minutes."]}}